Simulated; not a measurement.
{"formula": "RbBa2P5O15", "space_group": "Pc", "property": "relaxed structure and ground state", "method": {"name": "r²SCAN+D3", "program": "dft", "in_general": "The crystal is relaxed with density functional theory in a plane-wave PAW code, using r²SCAN+D3, with spin. That is r²SCAN, a meta-GGA functional, with the D3(BJ) correction for dispersion forces. DFT starts from a learned potential's guess (PET-MAD or PET-OMat) where that lies near the starting structure, and from the starting structure too where the guess goes far. A few collinear magnetic orders are tried wherever a moment survives, and the relaxation keeps the starting symmetry unless such an order lowers it. All this is at 0 K, for perfectly ordered crystals, without zero-point energy, spin–orbit coupling or a Hubbard U. D3 adds an attraction between pairs of atoms, whose strength goes by their elements and their numbers of neighbours. It is used with Becke–Johnson damping and without its three-body term. D4 has one, but its pair terms differ too, since they depend on charges and have other fitted numbers. In the binding between layers, chains or molecules, that difference outweighed the triples in about half of 38 crystals that we compared. For some elements the pairs' strength can change abruptly with the number of neighbours, which put steps of up to 75 meV per atom in the energies of their measured crystals as we scaled the cells. Such steps turned up with Cr, Mn, Fe, Co, Ni, Ge, Mo, Tc, Ru, Pd, In, Sn, W, Re, Tl and Pb, though seldom with some of them."}, "values": {"volume_Å3_per_atom": 14.88, "density_g_per_cm3": 3.66, "formation_energy_eV_per_atom": -2.701, "band_gap_eV": 6.05, "least_direct_gap_eV": 6.09, "magnetic_order": "none"}, "structure": {"cell": {"a": 8.664, "b": 7.289, "c": 13.835, "beta": 128.42}, "sites": [["Rb", "2a", 0.001, 0.1406, 0.0012], ["Ba", "2a", 0.1836, 0.3397, 0.3796], ["Ba", "2a", 0.5921, 0.3726, 0.29], ["P", "2a", 0.0917, 0.395, 0.6074], ["P", "2a", 0.3923, 0.1602, 0.9851], ["P", "2a", 0.4157, 0.1507, 0.7825], ["P", "2a", 0.7587, 0.3473, 0.6186], ["P", "2a", 0.8063, 0.0488, 0.1872], ["O", "2a", 0.1988, 0.4532, 0.1988], ["O", "2a", 0.2358, 0.2256, 0.6443], ["O", "2a", 0.2969, 0.0123, 0.4805], ["O", "2a", 0.3279, 0.2127, 0.8523], ["O", "2a", 0.3593, 0.3273, 0.0333], ["O", "2a", 0.4207, 0.0516, 0.2756], ["O", "2a", 0.5763, 0.3624, 0.4882], ["O", "2a", 0.5919, 0.2644, 0.8291], ["O", "2a", 0.6223, 0.1268, 0.0561], ["O", "2a", 0.7543, 0.1643, 0.68], ["O", "2a", 0.8127, 0.1233, 0.2901], ["O", "2a", 0.8162, 0.4983, 0.7073], ["O", "2a", 0.9361, 0.2981, 0.6156], ["O", "2a", 0.981, 0.0798, 0.1932], ["O", "2a", 0.9929, 0.4386, 0.4754]], "relaxed_in": "r²SCAN+D3", "starting_structure": "a measured one from the Crystallography Open Database", "before_relaxation": {"space_group": "Pc", "cell": {"a": 8.681, "b": 7.312, "c": 13.837, "beta": 128.5}, "sites": [["Rb", "2a", 0, 0.1419, 0], ["Ba", "2a", 0.1846, 0.3415, 0.3802], ["Ba", "2a", 0.5922, 0.3731, 0.2901], ["P", "2a", 0.092, 0.395, 0.6084], ["P", "2a", 0.3895, 0.158, 0.984], ["P", "2a", 0.4145, 0.1497, 0.7819], ["P", "2a", 0.761, 0.3446, 0.6209], ["P", "2a", 0.8058, 0.0506, 0.1867], ["O", "2a", 0.1997, 0.4541, 0.1991], ["O", "2a", 0.2359, 0.2261, 0.6442], ["O", "2a", 0.291, 0.0118, 0.4781], ["O", "2a", 0.3274, 0.2117, 0.851], ["O", "2a", 0.3575, 0.3255, 0.0327], ["O", "2a", 0.4195, 0.0506, 0.2748], ["O", "2a", 0.5796, 0.3578, 0.4915], ["O", "2a", 0.5911, 0.2612, 0.8286], ["O", "2a", 0.6195, 0.1222, 0.0555], ["O", "2a", 0.7635, 0.1626, 0.6838], ["O", "2a", 0.8168, 0.1234, 0.2912], ["O", "2a", 0.8184, 0.4955, 0.7093], ["O", "2a", 0.9381, 0.2991, 0.6175], ["O", "2a", 0.9764, 0.0848, 0.1891], ["O", "2a", 0.9928, 0.4389, 0.4768]]}}, "measured": ["Measured at 173 K: a = 8.681 Å, b = 7.312 Å, c = 13.837 Å and β = 128.50° (Zhao et al., Journal of the American Chemical Society, 2014; COD 4121993). The relaxed volume is 0.4% smaller. In the measured cell, the relaxed fractional coordinates put every atom within 0.07 Å of its measured place."], "notes_on_the_results": {"notes": ["Relaxed RbBa₂P₅O₁₅: space group Pc, 46 atoms in the primitive cell, 14.88 Å³ per atom, 3.66 g/cm³", "Neighbours: Rb has 10 O at 2.80 to 3.54 Å [2 more O at 3.76 to 3.80 Å]. Ba1 and Ba2 have 8 O at 2.63 to 3.07 Å [more O from 3.50 Å]. P1, P2, P3, P4 and P5 have 4 O at 1.48 to 1.64 Å. O1, O5 and O15 have 1 P at 1.49 to 1.50 Å, 2 Ba at 2.71 to 2.95 Å and 1 Rb at 3.08 to 3.16 Å. O2 and O10 have 2 P at 1.59 to 1.64 Å (128 to 138° apart) and 1 Rb at 3.19 to 3.54 Å. O3 and O6 have 1 P at 1.48 Å, 1 Ba at 2.63 to 2.71 Å and 1 Rb at 2.97 to 3.30 Å. O4, O9 and O13 have 2 P at 1.59 to 1.62 Å (131 to 141° apart). O7 and O12 have 1 P at 1.49 Å and 2 Ba at 2.74 to 2.95 Å. O8 and O14 have 1 P at 1.48 to 1.49 Å, 1 Ba at 2.70 to 2.77 Å and 1 Rb at 2.80 to 2.93 Å. O11 has 1 P at 1.49 Å, 2 Ba at 2.64 and 3.07 Å and 1 Rb at 2.99 Å. The shortest Ba–P distance is 3.38 Å and Rb–P 3.54 Å.", "Formation energy: −2.701 eV per atom, from bcc Rb (space group Im-3m), bcc Ba (space group Im-3m), black P (space group Cmce; measured enthalpies usually start from red P or else from white P, which lies higher) and O₂ molecules.", "Magnetism: no moments survive from a start with parallel spins.", "Band gap (r²SCAN+D3): 6.05 eV, indirect, from the zone-boundary point k = (0.5, 0.5, 0) to Γ. The least direct gap is 6.09 eV, at Γ. Here k is in the reciprocal axes of the conventional cell."]}, "run_times": {"this_calculation": ["The learned potential PET-MAD, first guess at the structure, which DFT may not use (46 atoms): 21 s on 4 vCPUs (AMD EPYC).", "r²SCAN+D3 single point, 2 runs (46 atoms): 28 s (18 k-points, spin-polarised) and 2.0 min (75 k-points) on 16 vCPUs.", "r²SCAN+D3 relaxation (46 atoms, 18 k-points, 8 steps): 30 s on 16 vCPUs (AMD EPYC).", "r²SCAN+D3 single point with band energies, 2 runs (46 atoms, 18 k-points): 20 s (bands at 21 k-points) and 70 s (bands at 60 k-points) on 16 vCPUs.", "s-dftd3, D3 dispersion energies at several volumes (46 atoms): 1 s on 4 vCPUs (AMD EPYC).", "Together these used 73 vCPU-minutes."]}}